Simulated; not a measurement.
{"material": "amorphous Si₅₄B₄₆ at 2.244 g/cm³", "family": "covalent amorphous films", "design": {"base": "B", "second": "Si", "second_percent": 54, "third": null, "third_percent": 0, "fourth": null, "fourth_percent": 0, "packing": 95}, "nominal_atomic_percent": {"B": 46.0, "Si": 54.0}, "method": "One cell of this glass, which learned potentials quenched from the melt and DFT then relaxed. One cell's values scatter about the glass's. Springs hindered gas molecules from forming while it was hot, and where there is Si they also hinder any O from bonding to C or H. The density is an input. So fast a quench leaves far more dangling bonds than a real film has, and the composition may really crystallise or unmix. VASP then calculated the cells in r²SCAN+rVV10 at one k-point, without spin. A cell counts as relaxed if no force is over 0.15 eV/Å. A learned potential proposes how the ions follow a strain or a field, and directions in which it slides are pinned. That can leave one cell's modulus a fifth too high. The moduli are Voigt's averages, an upper bound. Neighbours are counted within 0.4 Å of the sum of their covalent radii but not across four-membered rings, and their means are over the atoms other than hydrogen. The mean bond length averages each kind of bond's median, and leaves out bonds to hydrogen. The formation energy is from the elements' crystals and molecules, whose runs had their own cutoff and k-meshes, with no correction. The electrons' responses are plain r²SCAN's. The spectrum is of independent electrons on a finer mesh, with the empty bands raised by HSE06's shift. The index is at 633 nm, from ε∞ in a finite field, with that spectrum's dispersion. A defect's absorption can pull a cell's index below √ε∞.", "check_against_measurements": {"summary": "Against measurements on deposited films, at their measured densities, this method's mean error, and its root-mean-square error in a change, were: Young's modulus 15% high and 31% (9 cases, and 4 with no value); index 31% high and 76% (10 cases, and 7 with no value); dielectric constant κ 4% low and 23% (13 cases, and 1 with no value). Over amorphous materials of all sorts, they were 1% high and 2% for 50 bond lengths, and 1% high and 13% for 53 coordination numbers. The index did no better than predicting no change. No formation energy or thermal conductivity was compared.", "properties": {"Young's modulus": {"bar": "missed, with an error in a change of 31%, against a bar of 22% and 143% for predicting no change", "least_change_taken_as_resolved": "37%"}, "dielectric constant κ": {"bar": "missed, with an error in a change of 23%, against a bar of 15% and 40% for predicting no change", "least_change_taken_as_resolved": "27%"}, "mean bond length": {"bar": "missed, with an error in a change of 2.7% among films, against a bar of 2% and 22% for predicting no change", "least_change_taken_as_resolved": "4%"}, "mean coordination number": {"bar": "missed, with an error in a change of 13% (15% among films), against a bar of 10% and 69% for predicting no change", "least_change_taken_as_resolved": "17%"}}, "failed": {"refractive index": "an error in a change of 76%, against a bar of 3.5% and 18% for predicting no change"}}, "atoms_in_the_cell": {"B": 46, "Si": 54}, "density_g_per_cm3": 2.244, "youngs_modulus_gpa": 130.168, "mean_coordination": 4.84, "mean_bond_length_angstrom": 2.07, "formation_energy_ev_per_atom": 0.342, "pressure_gpa": -3.105, "bulk_modulus_gpa": 78.528, "shear_modulus_gpa": 53.185, "failures": [], "structure_from_the_learned_potential": {"cubic_cell_side_angstrom": 11.422, "positions_angstrom": {"B": [[1.975, 6.484, 1.929], [7.976, 4.494, 1.929], [10.829, 4.425, 2.701], [11.063, 1.331, 8.161], [9.965, 9.024, 10.986], [10.084, 2.571, 4.989], [9.397, 5.511, 2.193], [9.68, 4.179, 5.628], [3.108, 5.143, 2.217], [11.047, 8.185, 2.743], [4.346, 4.966, 0.825], [8.643, 8.223, 0.418], [9.557, 0.918, 9.039], [6.733, 6.968, 3.029], [10.319, 2.731, 3.085], [0.126, 10.955, 3.45], [1.316, 6.321, 10.428], [3.547, 6.445, 1.188], [8.522, 2.725, 2.157], [10.765, 9.882, 6.206], [0.706, 6.249, 0.607], [10.088, 10.366, 4.351], [11.025, 8.129, 6.141], [8.086, 4.863, 5.165], [9.605, 3.925, 1.509], [9.708, 1.683, 10.612], [10.711, 7.522, 4.431], [8.056, 11.128, 0.835], [0.756, 4.66, 11.014], [9.3, 4.021, 8.973], [7.873, 5.621, 3.346], [8.79, 2.07, 3.825], [7.423, 9.543, 0.992], [0.9, 9.439, 2.578], [0.21, 10.938, 5.192], [11.038, 9.385, 9.743], [8.367, 3.016, 5.354], [1.918, 4.932, 9.563], [9.683, 8.784, 5.296], [8.487, 9.841, 11.108], [9.673, 8.755, 3.582], [10.611, 9.832, 2.605], [10.076, 2.503, 9.061], [7.404, 10.613, 2.382], [2.166, 7.262, 0.345], [11.024, 3.964, 4.412]], "Si": [[7.484, 6.835, 10.863], [5.865, 8.91, 11.267], [1.229, 5.06, 7.547], [7.725, 8.624, 5.939], [7.343, 10.915, 5.925], [4.371, 1.71, 2.163], [5.495, 11.156, 2.722], [4.731, 1.857, 5.942], [7.838, 0.225, 8.152], [4.231, 3.041, 0.175], [2.063, 9.254, 0.883], [7.046, 2.221, 6.827], [0.273, 7.593, 9.245], [2.227, 3.155, 10.39], [10.042, 10.659, 0.863], [2.448, 1.108, 3.384], [3.523, 6.154, 10.469], [3.538, 4.881, 4.193], [5.176, 11.171, 5.108], [1.21, 1.213, 9.494], [7.615, 7.61, 8.098], [9.419, 5.883, 9.721], [6.491, 4.932, 0.551], [1.967, 10.257, 4.247], [6.876, 5.503, 6.856], [1.189, 4.552, 1.706], [0.277, 1.35, 2.51], [10.4, 10.62, 8.2], [1.222, 7.383, 7.097], [1.538, 4.176, 5.325], [1.063, 10.542, 10.569], [7.225, 3.578, 3.661], [7.932, 8.481, 2.634], [6.426, 2.988, 10.634], [4.303, 9.614, 1.43], [3.966, 9.212, 5.266], [10.299, 3.758, 10.923], [3.511, 7.775, 7.022], [10.344, 7.081, 1.239], [11.366, 1.018, 0.207], [1.356, 7.65, 3.595], [7.307, 3.769, 8.554], [10.323, 4.804, 7.421], [5.217, 7.397, 1.755], [2.307, 1.999, 5.601], [11.42, 1.336, 6.129], [8.074, 1.644, 0.421], [4.759, 6.112, 5.915], [4.987, 3.062, 3.95], [9.913, 7.129, 7.587], [9.877, 5.736, 4.215], [7.293, 9.688, 9.43], [5.867, 7.772, 4.667], [8.467, 0.061, 3.953]]}}, "structure_relaxed_by_dft": {"cubic_cell_side_angstrom": 11.422, "positions_angstrom": {"B": [[1.979, 6.456, 1.856], [7.955, 4.524, 1.933], [10.813, 4.395, 2.695], [11.091, 1.291, 8.156], [9.88, 9.13, 10.824], [10.057, 2.551, 5.018], [9.387, 5.509, 2.205], [9.642, 4.17, 5.639], [3.103, 5.146, 2.189], [11.054, 8.136, 2.74], [4.37, 4.925, 0.777], [8.692, 8.221, 0.401], [9.562, 0.889, 9.013], [6.702, 6.979, 3.041], [10.296, 2.706, 3.108], [0.148, 10.955, 3.423], [1.294, 6.297, 10.382], [3.566, 6.416, 1.123], [8.509, 2.729, 2.158], [10.81, 9.869, 6.192], [0.674, 6.226, 0.578], [10.097, 10.351, 4.301], [11.028, 8.083, 6.099], [8.037, 4.862, 5.186], [9.569, 3.939, 1.506], [9.73, 1.671, 10.623], [10.685, 7.502, 4.42], [8.116, 11.162, 0.993], [0.704, 4.649, 10.978], [9.251, 3.928, 8.971], [7.832, 5.629, 3.379], [8.75, 2.052, 3.822], [7.421, 9.578, 1.01], [0.914, 9.407, 2.551], [0.175, 10.941, 5.164], [11.09, 9.379, 9.691], [8.346, 2.993, 5.364], [1.915, 4.871, 9.531], [9.672, 8.744, 5.29], [8.509, 9.964, 11.186], [9.672, 8.745, 3.568], [10.637, 9.79, 2.566], [10.067, 2.467, 9.024], [7.363, 10.584, 2.43], [2.143, 7.217, 0.29], [11.0, 3.947, 4.412]], "Si": [[7.392, 6.904, 10.871], [5.891, 8.998, 11.266], [1.195, 4.996, 7.532], [7.712, 8.539, 5.994], [7.355, 10.864, 5.948], [4.379, 1.679, 2.182], [5.445, 11.099, 2.786], [4.733, 1.882, 5.948], [7.873, 0.243, 8.127], [4.205, 3.0, 0.201], [2.062, 9.211, 0.867], [7.0, 2.275, 6.822], [0.285, 7.576, 9.21], [2.207, 3.111, 10.422], [10.128, 10.681, 0.834], [2.45, 1.114, 3.392], [3.524, 6.144, 10.357], [3.521, 4.9, 4.168], [5.172, 11.166, 5.181], [1.267, 1.141, 9.463], [7.666, 7.56, 8.238], [9.415, 5.826, 9.678], [6.494, 4.915, 0.534], [2.004, 10.238, 4.206], [6.838, 5.441, 6.866], [1.177, 4.522, 1.66], [0.287, 1.352, 2.5], [10.486, 10.633, 8.17], [1.225, 7.342, 7.078], [1.519, 4.176, 5.293], [1.098, 10.501, 10.574], [7.218, 3.579, 3.659], [7.957, 8.451, 2.592], [6.406, 2.939, 10.662], [4.293, 9.598, 1.404], [3.95, 9.233, 5.356], [10.25, 3.737, 10.944], [3.492, 7.72, 7.092], [10.315, 7.042, 1.247], [0.008, 1.044, 0.182], [1.371, 7.613, 3.59], [7.25, 3.742, 8.593], [10.296, 4.773, 7.436], [5.178, 7.414, 1.764], [2.299, 1.987, 5.616], [11.407, 1.325, 6.115], [8.095, 1.655, 0.441], [4.746, 6.073, 5.949], [4.976, 3.066, 3.954], [9.951, 7.093, 7.6], [9.847, 5.72, 4.211], [7.353, 9.781, 9.462], [5.83, 7.733, 4.722], [8.461, 0.046, 3.958]]}}, "run_times": ["melt and quenches on learned NEPs in LAMMPS, and an anneal on PET-MAD-S 1.6, 6 runs (100 atoms): 3,586 to 6,724 s each on 4 vCPUs (AMD EPYC).", "r²SCAN+rVV10 relaxation in VASP, 6 runs (100 atoms): 343 to 515 s each on 16 vCPUs (AMD EPYC).", "r²SCAN response to a field in VASP (100 atoms): 921 s on 16 vCPUs (Intel Xeon).", "r²SCAN+rVV10 force constants in VASP (100 atoms): 407 s on 16 vCPUs (AMD EPYC).", "r²SCAN+rVV10 elastic constants in VASP, 6 runs (100 atoms): 616 to 1,204 s each on 16 vCPUs (AMD EPYC).", "HSE06 levels in VASP, 4 runs (100 atoms): 63 to 95 s each on 16 vCPUs (AMD EPYC, Intel Xeon).", "r²SCAN optical spectrum in VASP, 4 runs (100 atoms): 217 to 325 s each on 16 vCPUs (AMD EPYC, Intel Xeon).", "r²SCAN response to a field in VASP, with no result, 3 runs: 38 to 53 s each on 16 vCPUs (AMD EPYC, Intel Xeon)."]}